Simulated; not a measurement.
{"formula": "Mg14InSn", "space_group": "P4/mmm", "property": "relaxed structure and formation energy", "method": {"name": "r²SCAN", "program": "dft", "known_error": "On alloys and other crystals with few anions or none in our tests, it missed measured formation enthalpies by 0.05 eV per atom and volumes by 1.5% on average. Its competing phases and elements may have used any of our builds. Put on one zero, their energies agreed within 0.13 meV per atom in nine of ten, but about one magnetic run in fifty ended in another state."}, "notes": ["A learned potential took the relaxation's first steps, and DFT finished it. No distortion of lower symmetry was looked for, except any that an order of spins or orbitals brings, so the crystal may be unstable against one.", "The values with spin–orbit coupling rest on a further run, with no atom moved. All the others leave it out.", "The hull is built from a list of measured and predicted phases of these elements, in the same method. Most of those were relaxed by a learned potential and then loosely by DFT, which in a few left the potential's cell as it was.", "The states at the Fermi level are averaged over about 0.1 eV.", "A label such as Mg1 counts that element's sites, in the structure's order.", "The formation energy is relative to hcp Mg, tetragonal In and grey Sn.", "r²SCAN puts grey tin, the reference for Sn, about 0.1 eV per atom too far below white tin, the metal (against the real difference in Mehl et al., arXiv:2010.07168). So a metal's formation energy can be about 0.1 eV too high for each Sn atom, as our fit to measured intermetallics also finds, with a wide scatter. That changes its energy above the hull only where elemental Sn is a competing phase."], "values": {"formation_energy_eV_per_atom": -0.047, "energy_above_hull_meV_per_atom": 29, "cohesive_energy_eV_per_atom": 1.9, "band_gap_eV": 0.0, "states_at_fermi_level_per_eV_per_atom": 0.34, "unenhanced_sommerfeld_coefficient_mJ_per_K2_per_mol_of_atoms": 0.81, "density_g_per_cm3": 2.65, "volume_Å3_per_atom": 22.49, "magnetic_order": "none", "formation_energy_with_spin_orbit_eV_per_atom": -0.048, "band_gap_with_spin_orbit_eV": 0.0, "states_at_fermi_level_with_spin_orbit_per_eV_per_atom": 0.34, "dimensions_of_bonding": 3, "is_polar": false, "nearest_neighbours_Å": {"Mg–In": 3.15, "Mg–Mg": 3.15, "Mg–Sn": 3.16}, "neighbours": {"Mg1, Mg2 and Mg4": "12 Mg at 3.16 to 3.20 Å [cuboctahedron]", "Mg3": "8 Mg at 3.15 Å, 2 In at 3.16 Å and 2 Sn at 3.16 Å [cuboctahedron]", "Mg5": "10 Mg at 3.15 to 3.20 Å, 1 In at 3.15 Å and 1 Sn at 3.16 Å [cuboctahedron]", "In": "12 Mg (8 at 3.15 and 4 at 3.16 Å) [cuboctahedron]", "Sn": "12 Mg at 3.16 Å [cuboctahedron]"}, "lowest_mixture_of_other_formulas": [{"formula": "Mg", "share_of_atoms": 0.562}, {"formula": "Mg3In", "space_group": "Pm-3m", "share_of_atoms": 0.25, "formation_energy_eV_per_atom": -0.111, "structure_is_from": "the Materials Project"}, {"formula": "Mg2Sn", "space_group": "Fm-3m", "share_of_atoms": 0.188, "formation_energy_eV_per_atom": -0.26, "structure_is_from": "the Materials Project"}], "energy_above_that_mixture_meV_per_atom": 29}, "structure": {"cell": {"a": 6.31, "c": 9.035}, "sites": [["Mg", "1a", 0, 0, 0], ["Mg", "1c", 0.5, 0.5, 0], ["Mg", "2e", 0, 0.5, 0.5], ["Mg", "2f", 0, 0.5, 0], ["Mg", "8r", 0.2494, 0.2494, 0.2535], ["In", "1b", 0, 0, 0.5], ["Sn", "1d", 0.5, 0.5, 0.5]], "relaxed_in": "r²SCAN", "before_relaxation": {"source": "a calculated one from the Alexandria database", "space_group": "P4/mmm", "cell": {"a": 6.391, "c": 9.039}, "sites": [["Mg", "1a", 0, 0, 0], ["Mg", "1c", 0.5, 0.5, 0], ["Mg", "2e", 0, 0.5, 0.5], ["Mg", "2f", 0, 0.5, 0], ["Mg", "8r", 0.249, 0.249, 0.2492], ["In", "1b", 0, 0, 0.5], ["Sn", "1d", 0.5, 0.5, 0.5]]}}, "notes_on_the_results": {"notes": ["Another structure of this formula, one built by analogy in space group P-6m2, lies 1 meV per atom above the crystal, which counts as a tie, and has nearly the same volume.", "No moments survive from a start with parallel spins."]}, "run_times": {"relaxation_and_ground_state": ["The learned potential PET-MAD, first guess at the structure, which DFT may not use (16 atoms): 9 s on 4 vCPUs (Intel Xeon).", "r²SCAN single point, 3 runs (16 atoms): from 11 s (96 k-points, light settings) to 19 s (96 k-points, spin-polarised, light settings) on 4 vCPUs (AMD EPYC), summing to 49 s.", "r²SCAN single point (16 atoms, 640 k-points): 11 s on 16 vCPUs (AMD EPYC).", "r²SCAN relaxation (16 atoms, 100 k-points, 4 steps): 10 s on 16 vCPUs (AMD EPYC).", "r²SCAN single point with band energies (16 atoms, 150 k-points, bands at 72 k-points): 10 s on 16 vCPUs (AMD EPYC).", "r²SCAN single point with density of states (16 atoms, 64 k-points, 512-point k-mesh for the density of states): 9 s on 16 vCPUs (AMD EPYC).", "r²SCAN+SOC single point with density of states (16 atoms, 64 k-points, 512-point k-mesh for the density of states): 22 s on 16 vCPUs (AMD EPYC).", "Together these used 20 vCPU-minutes."]}}